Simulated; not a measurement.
{"series": "Splitting the dimer of M(NHMe)3, in the gas", "what_changes": "the central atom, M", "about": "These values are gathered from the members' own records, and the series may have further members that aren't given here. A pair of members is compared in the methods that have both. The methods disagree on it if two put it in opposite orders, each by more than any stated margin, and it's otherwise too close to tell if one is within that margin. Signs are counted likewise. A percentage is null where the mean size is within the margin. Agreement between methods doesn't show that they're right.", "quantities": [{"quantity": "the reaction's enthalpy at 298 K, in kJ/mol", "methods_and_checks": ["Single points, in Gaussian bases, on PBE0-D3(BJ) structures, with shared vibrational and spin–orbit terms. CCSD(T) is in a triple-zeta basis, with MP2's correction to quadruple zeta. A member may never have been made. The check that follows covers only the members that are marked as within it. On 20 measured enthalpies of splitting dimers (halides of Li, Na, K, Al, Ga, In, Sn and Fe, and Al2Me6), ωB97M-V is off by a mean of 5 kJ/mol (3.1%), and passes the marks that were set beforehand."], "members": [{"member": "Sc(NHMe)3", "note": "The dimer is bridged by 2 NHMe.", "ωB97M-V": 248.8, "PBE0-D3(BJ)": 248.2, "r²SCAN-D4": 239.1, "ωB97M(2)": 258.3, "CCSD(T)": 273.7}, {"member": "Y(NHMe)3", "note": "The dimer is bridged by 2 NHMe.", "ωB97M-V": 249.3, "PBE0-D3(BJ)": 245.2, "r²SCAN-D4": 241.9, "ωB97M(2)": 252.1, "CCSD(T)": 259.9}, {"member": "La(NHMe)3", "note": "The dimer is bridged by 2 NHMe.", "ωB97M-V": 198.6, "PBE0-D3(BJ)": 194.4, "r²SCAN-D4": 183.9, "ωB97M(2)": 203.4, "CCSD(T)": 208.8}, {"member": "B(NHMe)3", "note": "The lowest dimer found is a loose pair, with no bonded bridge.", "ωB97M-V": 17.3, "PBE0-D3(BJ)": 16.6, "r²SCAN-D4": 17.2, "ωB97M(2)": 15.1, "CCSD(T)": 17.3}, {"member": "Al(NHMe)3", "note": "The dimer is bridged by 2 NHMe.", "ωB97M-V": 221.8, "PBE0-D3(BJ)": 227.2, "r²SCAN-D4": 224.6, "ωB97M(2)": 219.6, "CCSD(T)": 220.9}, {"member": "Ga(NHMe)3", "note": "The dimer is bridged by 2 NHMe.", "ωB97M-V": 165.8, "PBE0-D3(BJ)": 165.6, "r²SCAN-D4": 167.4, "ωB97M(2)": 167.3, "CCSD(T)": 172.6}, {"member": "In(NHMe)3", "note": "The dimer is bridged by 2 NHMe.", "ωB97M-V": 200.8, "PBE0-D3(BJ)": 195.0, "r²SCAN-D4": 197.7, "ωB97M(2)": 202.2, "CCSD(T)": 206.0}], "agreement": {"margin": 4.0, "all methods": {"on_each_member's_sign": {"agree": 7, "disagree": 0}, "on_each_pair's_order": {"agree": 19, "disagree": 0, "too_close_to_tell": 2}}, "PBE0-D3(BJ) against ωB97M-V": {"on_each_member's_sign": {"agree": 7, "disagree": 0}, "on_each_pair's_order": {"agree": 19, "disagree": 0, "too_close_to_tell": 2}, "mean_difference": -1.46, "mean_absolute_difference_as_percent_of_the_mean_size": 1.6, "mean_absolute_difference_in_changes_between_members_as_percent_of_their_mean_size": 5.1}, "r²SCAN-D4 against ωB97M-V": {"on_each_member's_sign": {"agree": 7, "disagree": 0}, "on_each_pair's_order": {"agree": 19, "disagree": 0, "too_close_to_tell": 2}, "mean_difference": -4.37, "mean_absolute_difference_as_percent_of_the_mean_size": 3.0, "mean_absolute_difference_in_changes_between_members_as_percent_of_their_mean_size": 9.3}, "ωB97M(2) against ωB97M-V": {"on_each_member's_sign": {"agree": 7, "disagree": 0}, "on_each_pair's_order": {"agree": 19, "disagree": 0, "too_close_to_tell": 2}, "mean_difference": 2.23, "mean_absolute_difference_as_percent_of_the_mean_size": 1.9, "mean_absolute_difference_in_changes_between_members_as_percent_of_their_mean_size": 5.7}, "CCSD(T) against ωB97M-V": {"on_each_member's_sign": {"agree": 7, "disagree": 0}, "on_each_pair's_order": {"agree": 19, "disagree": 0, "too_close_to_tell": 2}, "mean_difference": 8.11, "mean_absolute_difference_as_percent_of_the_mean_size": 4.5, "mean_absolute_difference_in_changes_between_members_as_percent_of_their_mean_size": 11.7}}}]}